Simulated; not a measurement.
{"formula": "HfFeGe", "space_group": "P-62m", "property": "electric field gradients and quadrupole couplings", "method": {"name": "r²SCAN", "program": "dft", "known_error": "In our tests on 74 crystals, none a known magnet or with a U, 83 quadrupole couplings lay typically 10% from the measured ones, but small ones can be far off, and in four salts with nearly degenerate d orbitals Fe's Mössbauer splittings were mostly 1.6 to 3 times too large."}, "notes": ["The gradients are for atoms at rest. Vzz is the tensor's principal value of largest size. A coupling is the size of eQVzz/h, for the isotope's tabulated quadrupole moment Q (Stone, IAEA, INDC(NDS)-0833, 2021). A site's number counts its element's sites in the structure's order.", "Spin–orbit coupling is left out, which can move the gradients at and beside Hf. In our tests it moved some heavy elements' by next to nothing, and Bi's in Bi₂Se₃ by over half.", "The remaining notes are on the crystal's structure and ground state.", "r²SCAN can give a metal moments that are too large, or that the real one lacks, and can choose the wrong order."], "caution": "Some of these results are doubtful; see the notes after them.", "structure": {"cell": {"a": 6.698, "c": 3.609}, "sites": [["Hf", "3f", 0.4088, 0, 0], ["Fe", "3g", 0.7507, 0, 0.5], ["Ge", "1a", 0, 0, 0], ["Ge", "2d", "1/3", "2/3", 0.5]], "relaxed_in": "r²SCAN", "starting_structure": "a calculated one from the Materials Project"}, "values": {"sites": {"Hf": {"Vzz_1e21_V_per_m2": -3.81, "asymmetry": 0.39, "isotope": "177Hf", "quadrupole_coupling_size_MHz": 311, "highest_NQR_line_MHz": 65.5}, "Fe": {"Vzz_1e21_V_per_m2": -2.47, "asymmetry": 0.1}, "Ge1": {"Vzz_1e21_V_per_m2": -1.16, "asymmetry": 0.83, "Vzz_axis": "at right angles to c", "isotope": "73Ge", "quadrupole_coupling_size_MHz": 5.51, "highest_NQR_line_MHz": 0.864}, "Ge2": {"Vzz_1e21_V_per_m2": -1.84, "asymmetry": 0.04, "Vzz_axis": "along c", "isotope": "73Ge", "quadrupole_coupling_size_MHz": 8.74, "highest_NQR_line_MHz": 1.46}}}, "ground_state": {"method": "r²SCAN", "program": "dft", "energy_above_hull_meV_per_atom": 0, "magnetic_order": "ferrimagnetic", "kind_of_order_is_decided_in_this_method": false}, "notes_on_the_results": {"notes": ["By Löwdin's projections, Ge1's p orbital along the axis of Vzz holds 1.15 electrons, and the two across it 1.12 each on average; Ge2's p orbital along the axis of Vzz holds 1.08 electrons, and the two across it 1.12 each on average. These counts move charge from anions to cations, so they compare only between sites with like neighbours, and to about 0.03 electron. So small an imbalance says little about the gradient.", "At Hf and Fe, a coarser mesh of k-points may change the gradient by up to a quarter, or by 0.04 × 10²¹ V/m² where it is small.", "The gradients are those of the magnetic state, whose order, uneven filling of the orbitals or slight distortion can give a site a gradient or an asymmetry that the structure's symmetry forbids. Where it makes a site's atoms differ, the largest is given. Vzz runs from −3.81 to −2.37 at Hf and from −2.47 to −1.21 at Fe. An NQR line leaves out the hyperfine field of that order, which would split it.", "Where the asymmetry is near 1, Vzz's sign and axis say little.", "The remaining notes are on the crystal's structure and ground state.", "The magnetic order is undecided, since most of the net moment is that of Fe spins, alone or in chains or layers, on which the other spins' couplings largely cancel, and no order was obtained that differs only in that these alternate.", "A non-collinear magnetic order, of which none was calculated, is likely to be lower.", "In its magnetic order, a distortion shifts atoms by up to 0.01 Å, which is averaged out in the structure that is given."]}, "run_times": {"this_property": ["r²SCAN single point with electric field gradients, 2 runs (9 atoms, spin-polarised): 2.3 min (1,296 k-points) and 2.4 min (2,880 k-points) on 16 vCPUs.", "r²SCAN single point (9 atoms, 896 k-points, spin-polarised): 82 s on 16 vCPUs (AMD EPYC).", "Together these used 98 vCPU-minutes."]}}